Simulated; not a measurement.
{"formula": "POF", "space_group": "P2_1", "property": "relaxed structure and formation energy", "method": {"name": "r²SCAN+rVV10", "program": "dft", "known_error": "On crystals of molecules or chains in our tests, it missed measured formation enthalpies by 0.07 eV per atom and volumes by 3% on average; but in 131 F-rich crystals, r²SCAN+rVV10, mostly without a U, made every volume smaller than the measured one, by 6% on average. Its competing phases and elements may have used any of our builds. Put on one zero, their energies agreed within 0.13 meV per atom in nine of ten, but about one magnetic run in fifty ended in another state."}, "notes": ["A learned potential took the relaxation's first steps, and DFT finished it. No distortion of lower symmetry was looked for, except any that an order of spins or orbitals brings, so the crystal may be unstable against one.", "The hull is built from a list of measured and predicted phases of these elements, in the same method. Most of those were relaxed by a learned potential and then loosely by DFT, which in a few left the potential's cell as it was.", "The formation energy is relative to black P (measured enthalpies usually start from red P or else from white P, which lies higher), O₂ molecules and F₂ molecules.", "The gap in r²SCAN+rVV10 is typically 20 to 30% too narrow, by our tests."], "caution": "Some of these results are doubtful; see the notes after them.", "values": {"formation_energy_eV_per_atom": -2.032, "energy_above_hull_meV_per_atom": 127, "cohesive_energy_eV_per_atom": 4.46, "band_gap_eV": 4.2, "gap_is_direct": false, "least_direct_gap_eV": 4.23, "density_g_per_cm3": 2.41, "volume_Å3_per_atom": 15.18, "magnetic_order": "none", "dimensions_of_bonding": 1, "is_polar": true, "nearest_neighbours_Å": {"P–F": 1.59, "P–O": 1.61}, "neighbours": {"P": "1 F at 1.59 Å and 2 O at 1.61 and 1.66 Å", "O": "2 P at 1.61 and 1.66 Å (131° apart)", "F": "1 P at 1.59 Å"}, "lowest_mixture_of_other_formulas": [{"formula": "POF3", "space_group": "P-3m1", "share_of_atoms": 0.556, "formation_energy_eV_per_atom": -2.673, "structure_is_from": "Alexandria"}, {"formula": "P2O5", "space_group": "Pnma", "share_of_atoms": 0.311, "formation_energy_eV_per_atom": -2.163, "structure_is_from": "the Materials Project"}, {"formula": "P", "share_of_atoms": 0.133}], "energy_above_that_mixture_meV_per_atom": 127}, "structure": {"cell": {"a": 4.545, "b": 4.298, "c": 4.873, "beta": 106.96}, "sites": [["P", "2a", 0.0522, 0, 0.2215], ["O", "2a", 0.1312, 0.7855, 0.9685], ["F", "2a", 0.3848, 0.1521, 0.323]], "relaxed_in": "r²SCAN+rVV10", "before_relaxation": {"source": "a calculated one from the Alexandria database", "space_group": "P1", "cell": {"a": 4.456, "b": 4.594, "c": 5.768, "alpha": 79.41, "beta": 89.95, "gamma": 88.77}, "sites": [["P", "1a", 0, 0, 0], ["P", "1a", 0.4956, 0.2202, 0.653], ["O", "1a", 0.1938, 0.2453, 0.8081], ["O", "1a", 0.6997, 0.9749, 0.8449], ["F", "1a", 0.386, 0.9757, 0.5036], ["F", "1a", 0.8793, 0.2445, 0.1494]]}}, "notes_on_the_results": {"notes": ["The crystal's relaxation moved far from the starting structure.", "The crystal's relaxation began in space group P1 with 6 atoms in the primitive cell, and ended within 0.03 Å of the higher symmetry of space group P2_1.", "Through its 2 O and 1 F, P shares corners with 2 P (P–O–P 131°).", "The strongest bonds, judged by their lengths, form chains, and the shortest contact between those is F–F at 2.76 Å.", "Another structure of this formula, one built by analogy with a form of SbOF, in space group Pnma, lies 199 meV per atom above the crystal.", "No moments survive from a start with parallel spins.", "The band gap is indirect, from Γ to the zone-boundary point k = (0.5, 0, 0). The least direct gap lies at Γ. Here k is in the reciprocal axes of the conventional cell."]}, "run_times": {"relaxation_and_ground_state": ["The learned potential PET-MAD, first guess at the structure, which DFT may not use (6 atoms): 15 s on 4 vCPUs (AMD EPYC).", "r²SCAN+rVV10 single point (6 atoms, 80 k-points, spin-polarised): 11 s on 4 vCPUs (AMD EPYC).", "r²SCAN+rVV10 relaxation, 2 runs (6 atoms): 7 s (420 k-points, 2 steps) and 11 s (80 k-points, 14 steps) on 16 vCPUs (AMD EPYC).", "r²SCAN+rVV10 relaxation (6 atoms, 96 k-points, 2 steps): 7 s on 4 vCPUs (AMD EPYC).", "r²SCAN+rVV10 single point with band energies, 4 runs (6 atoms, 96 k-points): from 5 s (bands at 10 k-points) to 12 s (bands at 192 k-points) on 4 vCPUs (AMD EPYC), summing to 29 s.", "Together these used 8.9 vCPU-minutes."]}}